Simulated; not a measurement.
{"material": "a (100) superlattice of rutile TiO₂ and GeO₂, with 1 and 3 planes of cations in turn, stress-free", "wanted": "its permittivity, soft modes and gap, as a capacitor's dielectric", "series": ["a (100) superlattice of rutile TiO₂ and another oxide, with 1 and 3 planes of cations in turn, stress-free: that oxide changes", "a (hkl) superlattice of rutile TiO₂ and GeO₂, with 1 and 3 planes of cations in turn, stress-free: the layers' plane changes", "a (100) superlattice of rutile TiO₂ and GeO₂, stress-free: the number of planes of each changes"], "method": "Plane-wave PAW DFT in VASP 6.6.1 (a patched build, r10), at 0 K and without spin, in a neutral periodic cell, Ti₂Ge₆O₁₆. It has a cutoff of 600 eV, mostly the GW potentials, a correction for Pulay stress, and 12 k-points, moved a quarter of a step off Γ. The learned potential PET-MAD searched for distortions from 34 shaken starts, and PBEsol relaxed its lowest minimum. Each functional relaxed the atoms and the lattice itself, and went on downhill wherever a vibration at Γ was unstable, alone or with a strain, whose stiffness was taken from the learned potential. So only distortions with this cell's period were tried. Force constants are by central differences: along all 69 directions in PBEsol, and along the soft and polar ones (8 in r²SCAN+rVV10 and 8 in the LDA) in the others, with PBEsol's between the rest. Optical permittivities and Born charges are by perturbation theory, which VASP doesn't have for meta-GGAs. So each permittivity that is labelled r²SCAN+rVV10 has that functional's structure and forces, but PBEsol's optical part and Born charges on that structure. For fields of 1 MV/cm, the atoms are relaxed at fixed strain under the field's forces on their zero-field Born charges, with the symmetry that the field leaves. Gaps are on a finer mesh through Γ. A hybrid's is for the r²SCAN+rVV10 structure, as PBEsol's gap there plus the hybrid's change from it on a coarse mesh. The dielectric-dependent hybrid is PBE0 with its share of exact exchange set to 1 over PBEsol's mean optical permittivity there. In r²SCAN+rVV10 the force on an atom of Ge has a numerical ripple as it crosses the real-space grid. That was measured by sliding the whole crystal rigidly, at one k-point, and taken off the force constants, though some of it remains in the structure and in the values in a field. ", "definitions": "Permittivities are relative and at fixed strain, for one domain with classical ions at 0 K, and have no part from moving walls, hopping defects or carriers. a, b and c are the conventional axes of the ideal rutile structure, as this cell deforms them. Where it shears them, values along a, b and c are along the three perpendicular directions that lie nearest to them. A mean is a third of the trace. A numerical range is for every force constant being 0.1 eV/Å² stiffer or softer, and a permittivity is given as over a value where a direction that carries a dipole is too flat to resolve. The permittivity between two fields is the change in electric displacement over the change in field, each applied to the relaxed cell. An axis's soft mode is the lowest transverse vibration that gives at least a tenth of the ions' permittivity along it, or else the one that gives most. Where several give about a tenth, a slight change in the forces can change which that is. A negative frequency is an imaginary one. A polar distortion is one that allows a polarisation which the ions on their ideal sites wouldn't, and may be only a dopant's off-centring. Shifts are from the nearest ideal sites, less the anions' mean shift. Their polarisation has no part from the electrons, and includes that of the atoms that move around a dopant or vacancy, which isn't ferroelectricity. Space groups hold within 0.012 Å, and coordinations are Hoppe's effective ones. A cell's framework is the bonds of the cations on Ti's sites, up to 1.3 times each one's mean length. The cell counts as its phase while it keeps most of the ideal framework's bonds, gains few others, and keeps roughly its shape, so it may be tilted, distorted, or rebuilt around a dopant.", "known_errors": ["Against measurements, where the first method is judged by marks that were set beforehand. In these checks alone, a cell with any polar distortion counts as having a 1/ε of 0, since none of the measured crystals is ferroelectric.", "1/ε of rutile, anatase, SnO₂ and GeO₂ at room temperature, in r²SCAN+rVV10, PBEsol and the LDA: 7 values are off by a mean 27%, 31% and 21%, or with signs −23%, −31% and −19% (mark 20%). That misses.", "1/ε of rutile, titanates and BaZrO₃ under 50 K, in r²SCAN+rVV10, PBEsol and the LDA: 6 values are off by a mean 32%, 49% and 31%, or with signs −27%, −49% and −2.7% (mark 20%). That misses.", "1/ε between undoped oxides or their axes, in r²SCAN+rVV10, PBEsol and the LDA: 20 changes are off by 23%, 24% and 26% of their mean size (mark 50%); the sign is right in 20, 20 and 20 of 20 (mark 80%). That passes. Scored again afterwards, with each polar cell's own permittivity: 20 changes are off by 24%, 26% and 26% of their mean size; the sign is right in 20, 19 and 20 of 20.", "SrTiO₃'s permittivity between ±1 MV/cm at room temperature, from a fit that is probably extrapolated, and which of two directions in rutile a field lowers more, in r²SCAN+rVV10, PBEsol and the LDA: 1 value is off by 39%, 54% and 17%, or with signs 39%, 54% and 17% (mark 30%); the sign is right in 1, 1 and 1 of 1 (mark 100%). That misses.", "Undoped oxides' soft modes at room temperature, in r²SCAN+rVV10, PBEsol and the LDA: 11 values are off by a mean 17%, 27% and 15%, or with signs −14%, −27% and −9% (mark 15%). That misses.", "Undoped oxides' lattice constants at room temperature, in r²SCAN+rVV10, PBEsol and the LDA: 12 values are off by a mean 0.2%, 0.3% and 1.2%, or with signs −0.2%, −0.3% and −1.2% (mark 0.5%). That passes.", "Undoped oxides' optical permittivity, which for the first method is PBEsol's on its structure, in r²SCAN+rVV10, PBEsol and the LDA: 7 values are off by a mean 15%, 16% and 15%, or with signs 15%, 16% and 15% (mark 10%). That misses.", "Undoped oxides' gaps, mostly optical ones, in HSE06, the dielectric-dependent hybrid, r²SCAN+rVV10, PBEsol and the LDA: 18 values are off by a mean 8%, 6%, 29%, 42% and 40%, or with signs −2.6%, 3.0%, −29%, −42% and −40% (mark 10%); 11 changes are off by 38%, 20%, 38%, 48% and 43% of their mean size (mark 50%); the sign is right in 10, 11, 10, 9 and 10 of 11 (mark 80%). That passes.", "No superlattice has a check against measurements.", "Undoped rutile TiO₂ is much too soft here. Its permittivity in r²SCAN+rVV10 is about 270 along a and 440 along c, against a measured 90 and 167 at room temperature, and 115 and 251 at 4 K (Samara and Peercy). So it probably turns polar too readily with strain or dopants. In PBEsol even the stress-free crystal distorts, by its vibration at (½, ½, ¼), which the real one doesn't.", "A ferroelectric cell's permittivity is that of one frozen domain. So a dopant or strain that makes it more polar can lower it here, and yet raise it at room temperature, by bringing the Curie point nearer. No such permittivity has a check against measurements.", "A finer k-mesh moved a soft mode's force constant by up to 0.1 eV/Å² in rutile, anatase and SrTiO₃, which is about 3% of a permittivity of 100, and 30% of one of 1,000. Equivalent axes can differ by as much. Four cases were repeated whole on finer meshes, which moved their gaps by under 1%.", "In the first 63 repeats in Quantum ESPRESSO, with other potentials, PBEsol's 1/ε differed by a median 3%. Soft crystals differed more: KTaO₃'s permittivity was about 330 here and 2,500 there, and BaO's 109 and 75.", "The learned potential slightly favours polar forms. Of the first 135 cells that were searched again from another seed, two ended lower, by 1 and 4 meV per formula unit. "], "static_permittivity_normal_to_the_layers": {"r²SCAN+rVV10": 18.6, "PBEsol": 21.0, "LDA": 18.9}, "static_permittivity_along_a_b_c": {"r²SCAN+rVV10": [18.6, 20.4, 52.1], "PBEsol": [21.0, 23.3, 89.0], "LDA": [18.9, 20.8, 60.1]}, "mean_static_permittivity": {"r²SCAN+rVV10": 30.4, "PBEsol": 44.5, "LDA": 33.3}, "principal_static_permittivities": {"r²SCAN+rVV10": [17.6, 21.4, 52.1], "PBEsol": [20.4, 24.0, 89.0], "LDA": [18.1, 21.6, 60.1]}, "optical_permittivity_along_a_b_c": {"PBEsol on the r²SCAN+rVV10 structure": [4.89, 4.88, 5.69], "PBEsol": [4.92, 4.9, 5.72], "LDA": [4.81, 4.82, 5.63]}, "normal to the layers": {"static_permittivity's_numerical_range": {"r²SCAN+rVV10": [18.5, 18.7], "PBEsol": [20.9, 21.2], "LDA": [18.8, 19.0]}, "permittivity_between_fields_of_±1_MV_per_cm": {"r²SCAN+rVV10": 18.7, "PBEsol": 21.0, "LDA": 18.9}, "polarisation_gained_in_each_field_uC_per_cm2": {"r²SCAN+rVV10": [1.56, 1.56], "PBEsol": [1.77, 1.77], "LDA": [1.58, 1.58]}, "energy_stored_in_each_field_J_per_cm3": {"r²SCAN+rVV10": [0.79, 0.79], "PBEsol": [0.88, 0.88], "LDA": [0.79, 0.79]}}, "soft_mode_along_a_b_c_per_cm": {"r²SCAN+rVV10": [288, 266, 117], "PBEsol": [270, 245, 91], "LDA": [283, 260, 112]}, "its_share_of_the_ions'_permittivity": {"r²SCAN+rVV10": [0.45, 0.26, 0.61], "PBEsol": [0.54, 0.33, 0.76], "LDA": [0.5, 0.27, 0.63]}, "the_cell's_lowest_and_highest_optical_vibration_per_cm": {"PBEsol": [91, 808]}, "gap_eV": {"r²SCAN+rVV10": 1.85, "PBEsol": 1.33, "LDA": 1.38, "HSE06": 3.13, "dielectric-dependent hybrid": 3.31}, "dielectric-dependent_hybrid's_share_of_exact_exchange": 0.194, "space_group": {"r²SCAN+rVV10": "P2/m", "PBEsol": "P2/m", "LDA": "P2/m"}, "a_b_c_A": {"r²SCAN+rVV10": [4.461, 4.457, 2.885], "PBEsol": [4.481, 4.48, 2.887], "LDA": [4.438, 4.436, 2.87]}, "angles_deg": {"r²SCAN+rVV10": [90.0, 90.0, 89.9], "PBEsol": [90.0, 90.0, 89.9], "LDA": [90.0, 90.0, 89.9]}, "volume_per_formula_unit_A3": {"r²SCAN+rVV10": 28.69, "PBEsol": 28.98, "LDA": 28.25}, "mean_polar_shift_of_Ti_along_a_b_c_A": {"r²SCAN+rVV10": [0.0, 0.0, 0.0], "PBEsol": [0.0, 0.0, 0.0], "LDA": [0.0, 0.0, 0.0]}, "what_explains_them_in_r²SCAN+rVV10": {"by_element": {"Ti": {"mean_bond_A": 1.941, "shortest_bond_A": 1.925, "coordination": 6.0, "largest_shift_A": 0.0, "mean_PBEsol_born_charge_along_a_b_c_e": [4.31, 4.89, 7.6]}, "Ge": {"mean_bond_A": 1.892, "shortest_bond_A": 1.883, "coordination": 6.0, "largest_shift_A": 0.05, "mean_PBEsol_born_charge_along_a_b_c_e": [4.58, 4.43, 4.44]}, "O": {"largest_shift_A": 0.06, "mean_PBEsol_born_charge_along_a_b_c_e": [-2.26, -2.27, -2.61]}}, "framework's_bonds": {"ideal": 48, "lost": 0, "new": 0}, "valence_edge": {"over_the_mean_potential_at_the_oxygen_cores_eV": 123.1, "elements'_shares": {"O": 0.99}}, "conduction_edge": {"over_the_mean_potential_at_the_oxygen_cores_eV": 124.96, "elements'_shares": {"Ti": 0.66, "Ge": 0.21, "O": 0.14}}}, "changes": {"from": "rutile TiO₂, stress-free", "1000 over the mean static permittivity": {"r²SCAN+rVV10": 29.8, "PBEsol": 20.4, "LDA": 26.0, "methods_agree_on_the_sign": "yes"}, "the gap, in eV": {"r²SCAN+rVV10": -0.36, "PBEsol": -0.54, "LDA": -0.46, "HSE06": -0.27, "dielectric-dependent hybrid": 0.31, "methods_agree_on_the_sign": "no"}}, "r²SCAN+rVV10_structure": {"cell_A": [[0.005, 4.457, 0.0], [0.0, 0.0, 5.771], [8.922, 0.01, 0.0]], "fractional_positions": {"Ti": "0.0000 0.0000 0.0000; 0.0000 0.5000 0.0000", "Ge": "0.4998 0.2500 0.2553; 0.4998 0.7500 0.2553; 0.0000 0.0000 0.5000; 0.5002 0.2500 0.7447; 0.0000 0.5000 0.5000; 0.5002 0.7500 0.7447", "O": "0.3084 0.0000 0.1592; 0.6935 0.0000 0.3517; 0.7974 0.2500 0.1009; 0.1913 0.2500 0.4032; 0.3084 0.5000 0.1592; 0.6935 0.5000 0.3517; 0.7974 0.7500 0.1009; 0.1913 0.7500 0.4032; 0.3065 0.0000 0.6483; 0.6916 0.0000 0.8408; 0.8087 0.2500 0.5968; 0.2026 0.2500 0.8991; 0.3065 0.5000 0.6483; 0.6916 0.5000 0.8408; 0.8087 0.7500 0.5968; 0.2026 0.7500 0.8991"}}, "run_times": ["a search with the learned potential PET-MAD, 3 runs (24 atoms): 45 to 63 s each on 16 vCPUs (AMD EPYC).", "PBEsol relaxation in VASP, 8 runs (24 atoms): 130 to 577 s each on 16 vCPUs (AMD EPYC, Intel Xeon).", "PBEsol forces on displaced atoms in VASP, 11 runs (24 atoms): 512 to 931 s each on 16 vCPUs (AMD EPYC, Intel Xeon).", "r²SCAN+rVV10 relaxation in VASP, 7 runs (24 atoms): 797 to 1,492 s each on 16 vCPUs (AMD EPYC, Intel Xeon).", "PBEsol permittivity and Born charges by perturbation theory in VASP, 4 runs (24 atoms): 937 to 1,226 s each on 16 vCPUs (AMD EPYC).", "r²SCAN+rVV10 forces on displaced atoms in VASP, 6 runs (24 atoms): 676 to 1,352 s each on 16 vCPUs (AMD EPYC, Intel Xeon).", "r²SCAN+rVV10 forces on a crystal that slides across the grid in VASP, 5 runs (24 atoms): 154 to 314 s each on 16 vCPUs (AMD EPYC, Intel Xeon).", "r²SCAN+rVV10 relaxation under constant forces in VASP (24 atoms): 709 s on 16 vCPUs (Intel Xeon).", "r²SCAN+rVV10 levels on a fine mesh in VASP (24 atoms): 640 s on 16 vCPUs (AMD EPYC).", "PBEsol relaxation under constant forces in VASP (24 atoms): 174 s on 16 vCPUs (AMD EPYC).", "PBEsol levels on a fine mesh in VASP, 4 runs (24 atoms): 126 to 342 s each on 16 vCPUs (AMD EPYC, Intel Xeon).", "LDA relaxation in VASP, 3 runs (24 atoms): 181 to 877 s each on 16 vCPUs (AMD EPYC, Intel Xeon).", "LDA forces on displaced atoms in VASP, 3 runs (24 atoms): 286 to 549 s each on 16 vCPUs (AMD EPYC, Intel Xeon).", "LDA permittivity and Born charges by perturbation theory in VASP (24 atoms): 1,995 s on 16 vCPUs (Intel Xeon).", "LDA relaxation under constant forces in VASP (24 atoms): 146 s on 16 vCPUs (AMD EPYC).", "LDA levels on a fine mesh in VASP (24 atoms): 328 s on 16 vCPUs (AMD EPYC).", "HSE06 single point in VASP, 3 runs (24 atoms): 557 to 845 s each on 32 vCPUs (AMD EPYC, Intel Xeon).", "dielectric-dependent hybrid single point in VASP (24 atoms): 1,063 s on 32 vCPUs (AMD EPYC)."]}